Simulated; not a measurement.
{"formula": "Na2TlNbS4", "space_group": "Fmm2", "property": "refractive index and optical absorption", "method": {"name": "r²SCAN+rVV10 by independent particles, moved to HSE06's gap, without excitons, local fields, phonons or spin–orbit coupling", "program": "dft", "known_error": "In our tests on 54 crystals with direct gaps over 1.2 eV, it missed the refractive index measured below the gap by 3% on average, while Abbe numbers were about a quarter too high, and absorption near the edge was often only half the measured."}, "notes": ["The onsets share the error of HSE06's gap. In our tests on 150 semiconductors to which it gave 1 to 4 eV, HSE06 missed the measured gap by 0.3 eV on average, and was up to about 1 eV too narrow in ionic ones.", "Coordinates of k are in the reciprocal axes of the conventional cell.", "The remaining notes are on the crystal's structure and ground state.", "The gap in r²SCAN+rVV10 is typically 20 to 30% too narrow, by our tests."], "caution": "The crystal's structure or ground state is in some doubt; see the notes after the results.", "structure": {"cell": {"a": 9.289, "b": 10.625, "c": 7.899}, "sites": [["Na", "8b", 0.25, 0.25, 0], ["Tl", "4a", 0, 0, 0.3716], ["Nb", "4a", 0, 0, 0.8826], ["S", "8c", 0, 0.1889, 0.7388], ["S", "8d", 0.1909, 0, 1.0625]], "relaxed_in": "r²SCAN+rVV10", "starting_structure": "a calculated one from the Alexandria database"}, "values": {"refractive_index_at_long_wavelengths": 2.49, "electronic_permittivity": 6.18, "refractive_index_at_589_nm": 2.75, "refractive_index_at_589_nm_by_polarisation": {"along a": 2.79, "along b": 2.72, "along c": 2.74}, "birefringence_at_long_wavelengths": 0.034, "birefringence_at_589_nm": 0.066, "abbe_number": 5.5, "onset_of_direct_absorption_at_1_per_μm_eV": 2.76, "onset_above_band_gap_eV": 0.09, "onset_of_direct_absorption_at_10_per_μm_eV": 2.83, "direct_absorption_at_589_nm_per_μm": 0, "efficiency_of_an_ideal_solar_cell_0.5_μm_thick_by_direct_absorption_percent": 7.4}, "ground_state": {"method": "r²SCAN+rVV10", "program": "dft", "energy_above_hull_meV_per_atom": 18, "magnetic_order": "none"}, "notes_on_the_results": {"notes": ["Every transition is moved up by 0.50 eV, which makes the least direct gap 2.76 eV, as in HSE06. The band gap in HSE06 is 2.68 eV, and without phonons nothing is absorbed between the two.", "The transition across r²SCAN+rVV10's least direct gap, at the zone-boundary point k = (0.5, 0.5, 0.5), is allowed: its Kane energy 2|p|²/m is 1.38 eV, as a mean over polarisations (2.9 along a, 1.0 along b and 0.22 along c).", "The polarisations' onsets lie close together: their spread, from where one reaches 1 per μm to where all do, is 0.02 eV.", "Up to 10 eV, the mean ε₂, smoothed by 0.1 eV, has a peak of 9.6 at 5.4 eV.", "Sunlight (AM1.5G) offers 4.2 mA/cm² above the band gap of 2.68 eV, of which a film 500 nm thick on a mirror, with no reflection at its front, absorbs 3.4 by direct transitions. With only the radiative loss of a perfect absorber with that gap, a film's efficiency would be 7.4%.", "The remaining notes are on the crystal's structure and ground state.", "The crystal's relaxation moved far from the starting structure."]}, "run_times": {"this_property": ["HSE06 single point with band energies (8 atoms, 4×4×4 k-mesh, bands at 2 k-points): 11 s on 16 vCPUs (AMD EPYC).", "r²SCAN+rVV10 single point with independent-particle optics (8 atoms, 105 k-points, 76 bands, k·p interpolation between the k-points): 43 s on 4 vCPUs (Intel Xeon).", "r²SCAN+rVV10 single point with independent-particle optics (8 atoms, 105 k-points, 1 k-point for the optics, 20 empty bands): 34 s on 4 vCPUs (Intel Xeon).", "Together these used 8.1 vCPU-minutes."]}}